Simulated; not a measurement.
{"formula": "Sr2Pb3", "space_group": "P4/mbm", "property": "relaxed structure and formation energy", "method": {"name": "r²SCAN", "program": "our DFT code", "known_error": "On alloys and other crystals with few anions or none in our tests, it missed measured formation enthalpies by 0.05 eV per atom and volumes by 1.5% on average. Its competing phases and elements may have used one too. Put on one zero, their energies agreed within 0.13 meV per atom in nine of ten, but about one magnetic run in fifty ended in another state."}, "notes": ["A learned potential took the relaxation's first steps, and DFT finished it. No distortion of lower symmetry was looked for, except any that an order of spins or orbitals brings, so the crystal may be unstable against one.", "The hull is built from a list of measured and predicted phases of these elements, in the same method. Most of those were relaxed by a learned potential and then loosely by DFT, which in a few left the potential's cell as it was.", "Without spin–orbit coupling, which lowers free atoms of Tl, Pb, Bi and Po, the cohesive energy is too high.", "The states at the Fermi level are averaged over about 0.1 eV.", "A label such as Pb1 counts that element's sites, in the structure's order.", "The formation energy is relative to fcc Sr (ferromagnetic in r²SCAN, unlike the real metal; the moments lower it by about 8 meV per atom) and fcc Pb.", "Our list of phases has no other structure of this formula, so none was compared."], "values": {"formation_energy_eV_per_atom": -0.604, "energy_above_hull_meV_per_atom": 11, "cohesive_energy_eV_per_atom": 3.01, "band_gap_eV": 0.0, "states_at_fermi_level_per_eV_per_atom": 0.5, "unenhanced_sommerfeld_coefficient_mJ_per_K2_per_mol_of_atoms": 1.18, "density_g_per_cm3": 7.58, "volume_Å3_per_atom": 34.92, "magnetic_order": "none", "formation_energy_with_spin_orbit_eV_per_atom": -0.651, "band_gap_with_spin_orbit_eV": 0.0, "states_at_fermi_level_with_spin_orbit_per_eV_per_atom": 0.47, "dimensions_of_bonding": 3, "is_polar": false, "nearest_neighbours_Å": {"Pb–Pb": 3.04, "Sr–Pb": 3.42}, "neighbours": {"Sr": "10 Pb (2 at 3.42, 4 at 3.57 and 4 at 3.97 Å) and 1 Sr at 4.10 Å", "Pb1": "4 Pb at 3.29 Å and 8 Sr at 3.97 Å", "Pb2": "3 Pb (1 at 3.04 and 2 at 3.29 Å) and 6 Sr (2 at 3.42 and 4 at 3.57 Å)"}, "lowest_mixture_of_other_formulas": [{"formula": "SrPb", "space_group": "Cmcm", "share_of_atoms": 0.6, "formation_energy_eV_per_atom": -0.723, "structure_is_from": "the Materials Project"}, {"formula": "SrPb3", "space_group": "R3m", "share_of_atoms": 0.4, "formation_energy_eV_per_atom": -0.454, "structure_is_by_analogy": true}], "energy_above_that_mixture_meV_per_atom": 11}, "measured": ["Measured at 293 K: a = 8.367 Å and c = 4.883 Å (Revue de Chimie Minerale 21, 78, 1984; COD 1518043). The relaxed volume is 2.1% larger. In the measured cell, the relaxed fractional coordinates put every atom within 0.01 Å of its measured place.", "Measured: volume 34.18 Å³/atom (293 K, diffraction)."], "structure": {"cell": {"a": 8.368, "c": 4.987}, "sites": [["Sr", "4g", 0.1731, 0.6731, 0], ["Pb", "2b", 0, 0, 0.5], ["Pb", "4h", 0.3715, 0.8715, 0.5]], "relaxed_in": "r²SCAN", "before_relaxation": {"source": "a measured one from the Crystallography Open Database", "space_group": "P4/mbm", "cell": {"a": 8.367, "c": 4.883}, "sites": [["Sr", "4g", 0.1734, 0.6734, 0], ["Pb", "2b", 0, 0, 0.5], ["Pb", "4h", 0.3714, 0.8714, 0.5]]}}, "notes_on_the_results": {"notes": ["The values with spin–orbit coupling rest on a further run, with no atom moved. All the others leave it out. In our tests on six compounds, our DFT code and VASP differed by 0.01 eV per atom on average in the coupling's effect on the formation energy. The coupling's change in the states at the Fermi level is only rough, above all near a band's edge, since its tetrahedra aren't corrected for the bands' curvature.", "The relaxed crystal is itself among the listed phases, one from the Materials Project, and the Materials Project or the COD lists a sample in its space group.", "No lower state came from starting with parallel or opposed spins."]}, "run_times": {"relaxation_and_ground_state": ["Our DFT code, r²SCAN single point, 8 runs (10 atoms): from 11 s (90 k-points, light settings) to 38 s (90 k-points, spin-polarised, light settings) on 4 vCPUs (AMD EPYC), summing to 2.7 min.", "Our DFT code, r²SCAN single point, 3 runs (20 atoms, 54 k-points, spin-polarised, light settings): 12 to 14 s each on 16 vCPUs (AMD EPYC), summing to 38 s.", "Our DFT code, r²SCAN relaxation (10 atoms, 128 k-points, 5 steps): 10 s on 16 vCPUs (AMD EPYC).", "Our DFT code, r²SCAN single point with band energies (10 atoms, 128 k-points, bands at 74 k-points): 11 s on 16 vCPUs (AMD EPYC).", "Our DFT code, r²SCAN single point with density of states (10 atoms, 54 k-points, 432-point k-mesh for the density of states): 19 s on 4 vCPUs (AMD EPYC).", "Our DFT code, r²SCAN+SOC single point with density of states (10 atoms, 54 k-points, 432-point k-mesh for the density of states): 30 s on 16 vCPUs (AMD EPYC).", "Together these used 36 vCPU-minutes."]}}